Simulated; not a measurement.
{"formula": "V2RuIr", "space_group": "Amm2", "property": "relaxed structure and formation energy", "method": {"name": "r²SCAN", "program": "dft", "known_error": "On magnetic metals in our tests, it missed measured formation enthalpies by 0.08 eV per atom and volumes by 2% on average. Its competing phases and elements may have used any of our builds. Put on one zero, their energies agreed within 0.13 meV per atom in nine of ten, but about one magnetic run in fifty ended in another state."}, "notes": ["A learned potential took the relaxation's first steps, and DFT finished it. No distortion of lower symmetry was looked for, except any that an order of spins or orbitals brings, so the crystal may be unstable against one.", "The values with spin–orbit coupling rest on a further run, with no atom moved and the spins started along c. All the others leave it out.", "The hull is built from a list of measured and predicted phases of these elements, in the same method. Most of those were relaxed by a learned potential and then loosely by DFT, which in a few left the potential's cell as it was.", "In our tests the cohesive energies of 22 transition metals missed by 0.4 eV per atom on average, and a compound carries its elements' errors in proportion.", "The states at the Fermi level are averaged over about 0.1 eV.", "A label such as V1 counts that element's sites, in the structure's order.", "The formation energy is relative to bcc V, hcp Ru and fcc Ir.", "Our list of phases has no other structure of this formula, so none was compared.", "r²SCAN can give a metal moments that are too large, or that the real one lacks, and can choose the wrong order."], "values": {"formation_energy_eV_per_atom": -0.453, "energy_above_hull_meV_per_atom": 18, "cohesive_energy_eV_per_atom": 6.14, "band_gap_eV": 0.0, "states_at_fermi_level_per_eV_per_atom": 0.58, "unenhanced_sommerfeld_coefficient_mJ_per_K2_per_mol_of_atoms": 1.37, "density_g_per_cm3": 12.08, "volume_Å3_per_atom": 13.58, "magnetic_order": "antiferromagnetic", "kind_of_order_is_decided_in_this_method": true, "net_moment_μB_per_formula_unit": 0.0, "formation_energy_with_spin_orbit_eV_per_atom": -0.454, "band_gap_with_spin_orbit_eV": 0.0, "states_at_fermi_level_with_spin_orbit_per_eV_per_atom": 0.59, "dimensions_of_bonding": 3, "is_polar": true, "nearest_neighbours_Å": {"V–Ir": 2.54, "V–Ru": 2.54, "V–V": 2.54}, "neighbours": {"V1": "4 V (2 at 2.54 and 2 at 2.81 Å), 4 Ru (2 at 2.56 and 2 at 2.65 Å) and 4 Ir at 2.80 Å [cuboctahedron]", "V2": "4 Ru (2 at 2.54 and 2 at 2.68 Å), 4 Ir at 2.54 Å and 4 V (2 at 2.83 and 2 at 3.22 Å)", "V3": "4 V (2 at 2.54 and 2 at 2.83 Å), 4 Ir (2 at 2.55 and 2 at 2.67 Å) and 4 Ru at 2.78 Å [cuboctahedron]", "V4": "4 Ru at 2.55 Å, 4 Ir (2 at 2.56 and 2 at 2.67 Å) and 4 V (2 at 2.81 and 2 at 3.22 Å)", "Ru": "8 V at 2.54 to 2.78 Å, 4 Ir (2 at 2.83 and 2 at 2.88 Å) and 1 Ru at 2.99 Å", "Ir": "8 V at 2.54 to 2.80 Å, 4 Ru (2 at 2.83 and 2 at 2.88 Å) and 1 Ir at 2.95 Å"}, "lowest_mixture_of_other_formulas": [{"formula": "VIr", "space_group": "Cmmm", "share_of_atoms": 0.4, "formation_energy_eV_per_atom": -0.605, "structure_is_from": "the Materials Project"}, {"formula": "V3Ru5", "space_group": "Pbam", "share_of_atoms": 0.4, "formation_energy_eV_per_atom": -0.29, "structure_is_by_analogy": true}, {"formula": "V3Ir", "space_group": "Pm-3n", "share_of_atoms": 0.2, "formation_energy_eV_per_atom": -0.563, "structure_is_from": "the Materials Project"}], "energy_above_that_mixture_meV_per_atom": 18}, "structure": {"cell": {"a": 4.093, "b": 6.736, "c": 7.882}, "sites": [["V", "2a", 0, 0, 0], ["V", "2a", 0, 0, 0.4391], ["V", "2b", 0.5, 0, 0.1908], ["V", "2b", 0.5, 0, 0.7548], ["Ru", "4d", 0, 0.2221, 0.722], ["Ir", "4e", 0.5, 0.2189, 0.4732]], "relaxed_in": "r²SCAN", "before_relaxation": {"source": "a calculated one from the Open Quantum Materials Database", "space_group": "Amm2", "cell": {"a": 4.07, "b": 6.794, "c": 7.896}, "sites": [["V", "2a", 0, 0, 0], ["V", "2a", 0, 0, 0.4368], ["V", "2b", 0.5, 0, 0.1932], ["V", "2b", 0.5, 0, 0.7571], ["Ru", "4d", 0, 0.2227, 0.7225], ["Ir", "4e", 0.5, 0.2205, 0.4747]]}}, "notes_on_the_results": {"notes": ["The relaxed crystal is itself among the listed phases, one from OQMD."]}, "run_times": {"relaxation_and_ground_state": ["The learned potential PET-OMat, first guess at the structure, which DFT may not use (8 atoms): 8 s on 4 vCPUs (AMD EPYC).", "r²SCAN single point, 2 runs (8 atoms, spin-polarised): 2.2 min (448 k-points, light settings) and 2.7 min (90 k-points) on 4 vCPUs (AMD EPYC).", "r²SCAN relaxation, 4 runs (spin-polarised): from 16 s (8 atoms, 360 k-points, 2 steps) to 51 s (16 atoms, 192 k-points, 6 steps) on 16 vCPUs (AMD EPYC), summing to 2.2 min.", "r²SCAN single point, 9 runs (8 atoms, light settings): from 16 s (448 k-points) to 4.2 min (448 k-points, spin-polarised) on 4 vCPUs (AMD EPYC), summing to 11 min.", "r²SCAN single point, 8 runs (spin-polarised): from 18 s (16 atoms, 224 k-points, light settings) to 50 s (16 atoms, 6×6×6 k-mesh, light settings) on 16 vCPUs (AMD EPYC), summing to 4.3 min.", "r²SCAN single point with band energies (16 atoms, 384 k-points, bands at 202 k-points, spin-polarised): 90 s on 16 vCPUs (AMD EPYC).", "r²SCAN single point with density of states (16 atoms, 108 k-points, 864-point k-mesh for the density of states, spin-polarised): 30 s on 16 vCPUs (AMD EPYC).", "r²SCAN+SOC single point with density of states (16 atoms, 108 k-points, 864-point k-mesh for the density of states): 2.5 min on 16 vCPUs (AMD EPYC).", "Together these used 4.0 vCPU-hours."]}}